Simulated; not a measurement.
{"formula": "CrCo2Ir", "space_group": "Ama2", "property": "magnetic ground state among collinear orders", "method": {"name": "r²SCAN", "program": "dft", "known_error": "On metals of V to Ni other than oxides and halides in our tests, it told rightly whether a magnet has a net moment or is an antiferromagnet in 82 of 96, made strong magnets' net moments 14% too large on average, and gave moments to 13 of 22 that have no magnetic order. Its competing phases and elements may have used any of our builds. Put on one zero, their energies agreed within 0.13 meV per atom in nine of ten, but about one magnetic run in fifty ended in another state."}, "notes": ["The moments are spins alone, and a site's is that within a sphere whose radius is about 0.4 of its atom's shortest bond.", "A label such as Co1 counts that element's sites, in the structure's order.", "The values with spin–orbit coupling rest on a further run, with no atom moved and the spins started along c. All the others leave it out.", "Moments that are too large can reverse the polarisation's sign, as they do in iron.", "r²SCAN puts the magnetic metals Cr, Fe and Co too low in energy beside many of their compounds, so one that has been made can seem unstable, most of all where that element is among its competing phases.", "In our tests r²SCAN made most magnetic metals' net moments too large, a few by over half. A weak moment can be several times too large, and even a large one may not be real."], "caution": "Some of these results are doubtful; see the notes after them.", "structure": {"cell": {"a": 4.2, "b": 8.987, "c": 5.193}, "sites": [["Cr", "4b", 0.25, 0.1665, 0], ["Co", "4b", 0.25, 0.1616, 0.4921], ["Co", "4b", 0.25, 0.4194, 0.7549], ["Ir", "4b", 0.25, 0.4114, 0.2457]], "relaxed_in": "r²SCAN", "starting_structure": "a calculated one from the Open Quantum Materials Database"}, "values": {"magnetic_order": "ferrimagnetic", "kind_of_order_is_decided_in_this_method": true, "net_moment_μB_per_formula_unit": 0.99, "magnetisation_T": 0.24, "site_moments_μB": {"Cr": -2.67, "Co1": 1.78, "Co2": 1.81, "Ir": 0.48}, "spin_polarisation_at_fermi_level_percent": -40, "with_spin_orbit": {"sizes_of_spin_moments_μB": {"Cr": 2.65, "Co": 1.78, "Ir": 0.47}, "net_spin_moment_μB_per_formula_unit": 0.97}, "without_it_on_the_same_k_points": {"sizes_of_spin_moments_μB": {"Cr": 2.67, "Co": 1.79, "Ir": 0.48}, "net_spin_moment_μB_per_formula_unit": 0.98}, "list_of_orders": [{"order": "the ground state's order (spins opposed in none of the Co1–Co2 pairs at 2.50 Å, none at 2.54 Å, all of the Co1–Cr pairs at 2.56 Å and all of the Co2–Cr pairs at 2.60 Å)", "energy_meV_per_magnetic_atom": 0}, {"order": "spins opposed in none of the Co1–Co2 pairs at 2.50 Å, none at 2.54 Å, all of the Co1–Cr pairs at 2.56 Å and 3/4 of the Co2–Cr pairs at 2.60 Å", "energy_meV_per_magnetic_atom": 136}, {"order": "spins opposed in all of the Co1–Co2 pairs at 2.50 Å, none at 2.54 Å, all of the Co1–Cr pairs at 2.56 Å and 3/4 of the Co2–Cr pairs at 2.60 Å", "energy_meV_per_magnetic_atom": 149}]}, "ground_state": {"method": "r²SCAN", "program": "dft", "energy_above_hull_meV_per_atom": 103}, "notes_on_the_results": {"notes": ["By their coarse meshes of k-points, the list's energies can be several meV off.", "The polarisation is averaged over about 0.1 eV, and is negative since it favours the minority spin.", "Spins are parallel out to 2.50 Å, and opposed in all of the Co1–Cr pairs at 2.56 Å and in all of the Co2–Cr pairs at 2.60 Å.", "This is the lowest state found from 38 collinear starts. The list's distances and energies, per Cr or Co atom, are from rougher runs with fewer k-points, on the structure relaxed from parallel spins. Some spins of a parallel start turned over by themselves, so there is no relaxed parallel state to compare with. The list leaves out further states, from +157 up."]}}